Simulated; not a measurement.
{"material": "amorphous As₃₅Te₆₅", "nominal_atomic_percent": {"As": 35.0, "Te": 65.0}, "how_its_cells_were_made": "A learned potential (a NEP) cooled 6 melts of about 99 atoms (starting temperature 1200 K) at 0.7 K/ps, under 0.3 GPa, and another, PET-MAD, annealed them. VASP, in r²SCAN+rVV10 without spin, then relaxed each glass's atoms and volume at 0 K. The melts were cooled under a load, which was chosen to bring six trial glasses near their measured densities. So fast a quench leaves more disorder than a real glass has, and the composition may really crystallise or unmix.", "cell": "Number 3 of 6. One cell's values scatter about the glass's.", "atoms_in_the_cell": {"As": 36, "Te": 66}, "structure": {"method": "A learned potential's quench, last relaxed in r²SCAN+rVV10 by our DFT code.", "cubic_cell_side_angstrom": 14.904, "positions_angstrom": {"As": [[1.46, 13.34, 4.72], [8.08, 4.38, 13.04], [1.99, 13.46, 0.62], [8.96, 11.39, 7.34], [4.91, 5.41, 12.44], [4.12, 8.21, 9.13], [7.36, 8.01, 13.57], [0.6, 14.35, 7.94], [10.52, 1.43, 9.94], [14.5, 14.13, 13.41], [0.58, 12.35, 11.92], [2.57, 7.88, 7.18], [0.16, 3.07, 9.14], [1.05, 5.19, 8.12], [5.36, 2.94, 0.35], [11.66, 11.0, 6.34], [8.52, 1.97, 2.82], [6.49, 5.79, 14.3], [14.47, 12.96, 0.73], [12.43, 12.46, 4.34], [13.91, 7.81, 6.49], [9.3, 8.32, 0.17], [10.5, 5.99, 3.08], [5.67, 9.3, 7.42], [8.89, 6.27, 11.67], [13.41, 10.58, 14.14], [2.64, 13.85, 11.96], [7.15, 14.83, 3.19], [4.59, 0.91, 1.63], [8.54, 5.61, 1.61], [7.33, 6.53, 5.54], [13.51, 5.79, 5.06], [3.92, 6.88, 0.76], [9.84, 4.3, 14.82], [6.13, 0.49, 5.36], [1.24, 1.77, 7.33]], "Te": [[3.14, 4.33, 0.94], [0.9, 4.86, 4.23], [3.46, 7.5, 13.11], [10.18, 4.77, 9.92], [6.16, 14.08, 13.9], [4.41, 12.08, 12.74], [6.63, 0.14, 9.78], [13.19, 14.86, 2.13], [0.34, 0.69, 3.97], [12.88, 6.83, 8.72], [11.84, 1.82, 12.25], [2.79, 10.42, 6.48], [11.82, 14.1, 8.97], [3.58, 1.62, 8.54], [9.9, 5.49, 5.63], [5.75, 9.63, 0.02], [6.62, 3.6, 7.18], [4.93, 1.63, 12.9], [5.03, 13.06, 5.83], [14.77, 11.44, 3.83], [7.95, 7.96, 7.68], [12.26, 9.21, 12.18], [8.55, 1.3, 0.23], [11.77, 8.64, 5.22], [13.52, 11.04, 8.12], [11.11, 11.06, 2.44], [12.01, 13.8, 12.74], [6.38, 11.6, 8.64], [2.08, 1.21, 0.63], [4.26, 1.92, 4.09], [1.69, 8.05, 1.67], [2.61, 10.34, 9.54], [7.62, 11.64, 0.47], [8.85, 0.06, 11.4], [3.44, 4.49, 7.22], [0.1, 8.53, 9.91], [6.59, 10.72, 4.48], [0.02, 5.84, 1.81], [6.45, 6.24, 10.42], [10.14, 13.92, 1.02], [6.68, 3.03, 9.89], [11.05, 6.58, 14.01], [10.15, 10.76, 9.62], [1.57, 6.2, 10.5], [13.17, 14.84, 6.54], [12.9, 4.08, 6.93], [7.71, 8.2, 3.51], [9.23, 14.0, 7.07], [9.09, 2.79, 6.14], [9.52, 13.89, 4.01], [6.86, 4.0, 2.93], [11.97, 3.9, 2.42], [14.01, 2.37, 14.74], [4.09, 9.53, 3.92], [3.22, 13.72, 9.38], [12.99, 9.22, 1.48], [9.99, 10.39, 13.52], [14.31, 14.89, 10.22], [7.69, 10.8, 11.02], [4.22, 6.99, 5.31], [12.07, 2.34, 4.76], [1.15, 10.49, 13.81], [12.61, 4.66, 11.5], [0.35, 4.16, 13.0], [1.95, 2.71, 11.13], [3.26, 12.87, 2.85]]}}, "density": {"method": "The volume that VASP's r²SCAN+rVV10 gave after the learned potential's quench.", "known_error": "It was about 4% under the measured density in 32 chalcogenide glasses and films.", "g_per_cm3": 5.58}, "thermal_conductivity": {"method": "Calculated by the harmonic theory of Allen and Feldman, in r²SCAN+rVV10 without spin, by our plane-wave PAW DFT code. That relaxed the cell's atoms again at its volume, to 0.003 eV/Å, and found its force constants by perturbation theory, at 300 eV and Γ. They were interpolated to 4×4×4 wavevectors. The long-ranged forces of the Born charges are left out in this cell, where the filled and empty levels at that k-point, which may be a defect's, lie within 0.5 eV, and the levels there are smeared by 0.05 eV. A mode's diffusivity sums its couplings to the others by the heat flux, and we gave that sum's delta function a Gaussian's standard deviation of 0.28 meV, which is four spacings of the lower half of the modes. The modes have Bose–Einstein statistics, and the structure is frozen at every temperature. Anharmonicity, the long free paths of sound waves, any electrons' heat and a film's interfaces are left out.", "known_error": "It usually reads low, and it failed its check on changes. For about 35 chalcogenide glasses and films at room temperature, it gave a median of about 0.75 of the measured value, and 0.6 to 1.15 for eight in ten. Most bulk selenides read about 0.7, as did Ge₂Sb₂Te₅, the best-measured film, while one laboratory's films and two Te-rich glasses mostly read high. It followed the changes among bulk Ge–Ga–Se glasses, but among like tellurides it did worse than assuming none. Other temperatures are unchecked, and many such glasses soften or crystallise below 600 K.", "at_300_k_w_per_m_k": 0.14, "along_x_y_and_z_at_300_k_w_per_m_k": [0.146, 0.141, 0.131], "by_temperature_w_per_m_k": {"100 K": 0.132, "150 K": 0.137, "200 K": 0.138, "250 K": 0.139, "300 K": 0.14, "400 K": 0.14, "500 K": 0.14, "600 K": 0.14}}, "run_times": ["r²SCAN+rVV10 relaxation, perturbation theory and Allen–Feldman sums in our DFT code (102 atoms): 3,374 s on 16 vCPUs (AMD EPYC)."]}